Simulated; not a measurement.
{"formula": "Ir", "space_group": "Fm-3m", "property": "the elastic constants, and the bulk, shear and Young's moduli", "method": {"name": "small strains, starting from the crystal as relaxed in OFR2", "program": "VASP 6.6.1", "run_in": "OFR2", "as_run": ["VASP strained the relaxed crystal, in OFR2."], "in_general": "The cell is strained slightly along each independent direction, its atoms are relaxed, and the elastic constants are read from the stresses, in the ground state's own method and magnetic order. The moduli are Hill's means for a dense polycrystal at 0 K. They say how a perfect crystal gives at first, and nothing of when it yields or breaks. Our DFT code, VASP or ABINIT gives the forces and stresses, and our own scripts fit the constants to them. Outside our DFT code they also relax the atoms, and they correct VASP's stress for its cutoff."}, "notes": ["VASP strained the relaxed crystal, in OFR2."], "values": {"bulk_modulus_in_GPa": 384, "shear_modulus_in_GPa": 236, "Young's_modulus_in_GPa": 588}, "structure": {"cell": {"a": 3.834}, "sites": [["Ir", "4a", 0, 0, 0]], "relaxed_in": "OFR2", "starting_structure": "a measured one from the Crystallography Open Database"}, "notes_on_the_results": {"notes": ["Elastic constants in GPa (atoms relaxed under strains of about 2%): C₁₁ = 636, C₁₂ = 258, C₄₄ = 274.", "A polycrystal, by Hill's mean: bulk modulus 384 GPa, shear modulus 236 GPa, Young's modulus 588 GPa, Poisson's ratio 0.24."]}, "run_times": {"this_calculation": ["The learned potential PET-OMat, finite-difference Hessian to precondition DFT's relaxation, 2 runs (1 atom): 1 s each on 4 vCPUs (AMD EPYC).", "VASP, OFR2 relaxation in a fixed cell for the elastic constants, 2 runs (1 atom, 30×30×30 k-mesh, 1 step): 2.2 min each on 16 vCPUs (AMD EPYC).", "Together these used 71 vCPU-minutes."]}}